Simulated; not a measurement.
{"formula": "MnVO4", "space_group": "Imma", "property": "surface energy and band edges", "of": {"face": "(1 0 3)", "termination": "half a plane of MnO2, with 2 O at 0.52 Å beneath it as cut"}, "method": {"name": "r²SCAN+U (U = 1.7 eV on Mn and 1 eV on V) on a slab", "program": "dft"}, "notes": ["The cut leaves half of one plane on each side, and a face that ends in a whole plane can have very different values.", "The cut breaks 12.1 Mn–O (1.91 to 2.25 Å) and 3.4 V–O (2.20 Å) bonds per nm², for the two new faces together.", "In the slab, the orbitals that have a U started from the crystal's own filling. The free atoms were slightly shaken. The outer ions' other fillings weren't searched, and one may lie lower.", "The slab is bare and stoichiometric. A learned potential (PET-OMat) chose its cut and starting positions, from which r²SCAN+U relaxed it.", "The remaining notes are on the crystal's structure and ground state.", "In our tests on oxides, the gap in r²SCAN with a U missed measured ones by 0.5 eV on average, and was about as often too wide as too narrow.", "r²SCAN+U can choose the wrong magnetic order, or give one to a crystal that really has none."], "caution": "Some of these results are doubtful; see the notes after them.", "structure": {"cell": {"a": 5.784, "b": 6.201, "c": 7.059}, "sites": [["Mn", "4c", 0.25, 0.25, 0.25], ["V", "4e", 0, 0.25, 0.7086], ["O", "8h", 0, 0.0487, 0.2395], ["O", "8i", 0.2338, 0.25, 0.5681]], "relaxed_in": "r²SCAN+U (U = 1.7 eV on Mn and 1 eV on V)", "starting_structure": "a calculated one from the Materials Project", "slab": {"atoms": 120, "thickness_A": 10.9, "surface_cell": {"a": 9.87, "b": 12.4, "gamma": 108.3}}}, "values": {"surface_energy_J_per_m2": null, "ionisation_energy_eV": null, "electron_affinity_eV": null}, "ground_state": {"method": "r²SCAN+U", "program": "dft", "energy_above_hull_meV_per_atom": 5, "magnetic_order": "antiferromagnetic"}, "notes_on_the_results": {"notes": ["The slab, or the cell that it's set against, may not have kept the crystal's state of spins and orbitals. So its figures are unreliable, and none is given as a value."], "on_the_method": {"known_error": "None applies, since it gives no value."}}, "run_times": {"this_property": ["The learned potential PET-OMat, first guess at the structure, which DFT may not use (24 atoms): 8 s on 4 vCPUs (Intel Xeon).", "The learned potential PET-OMat, screening and relaxations of candidate slabs, 5 runs: from 9 s (at most 96 atoms) to 5.3 min (at most 96 atoms, 11 faces) on 16 vCPUs, summing to 15 min.", "r²SCAN+U relaxation in a fixed cell, 8 runs (spin-polarised): from 48 s (24 atoms, 56 k-points, 6 steps) to 11 min (120 atoms, 4 k-points, cell with vacuum, 9 steps) on 16 vCPUs, summing to 29 min.", "r²SCAN+U single point, 10 runs (spin-polarised): from 13 s (24 atoms, 56 k-points) to 3.7 min (144 atoms, 6 k-points, cell with vacuum) on 16 vCPUs, summing to 15 min.", "r²SCAN+U single point with band energies, 2 runs (spin-polarised, cell with vacuum): 8.1 min (120 atoms, 8 k-points, bands at 22 k-points) and 9.4 min (144 atoms, 6 k-points, bands at 14 k-points) on 16 vCPUs (Intel Xeon).", "r²SCAN+U single point with band energies (24 atoms, 30 k-points, bands at 1 k-point, spin-polarised): 35 s on 4 vCPUs (Intel Xeon).", "HSE06 single point with band energies (24 atoms, 30 k-points, bands at 3 k-points, spin-polarised): 44 s on 16 vCPUs (AMD EPYC 9R45).", "HSE06 single point, unfinished (72 atoms, 3 k-points, spin-polarised, cell with vacuum): 20 h on 16 vCPUs (Intel Xeon).", "HSE06 single point, unfinished (96 atoms, 4 k-points, spin-polarised, cell with vacuum): 19 h on 32 vCPUs (Intel Xeon).", "Together these used 941 vCPU-hours.", "These runs were for 3 cuts of its faces together."]}}